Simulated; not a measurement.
{"formula": "BaF2", "space_group": "Fm-3m", "property": "relaxed structure and ground state", "method": {"name": "BEEF-vdW", "program": "VASP 6.6.1", "in_general": "The crystal is relaxed with density functional theory in VASP, a plane-wave PAW code, using BEEF-vdW, a nonlocal van der Waals functional that was trained on molecules, solids and surfaces, with spin. DFT starts from a learned potential's guess (PET-MAD or PET-OMat) where that lies near the starting structure, and from the starting structure too where the guess goes far. A few collinear magnetic orders are tried wherever a moment survives, and the relaxation keeps the starting symmetry unless such an order lowers it. All this is at 0 K, for perfectly ordered crystals, without zero-point energy, spin–orbit coupling or a Hubbard U. VASP gives the energies, forces and stresses, and our own optimiser moves the atoms and the cell, with the stress corrected for the finite cutoff."}, "values": {"volume_Å3_per_atom": 20.96, "density_g_per_cm3": 4.63, "formation_energy_eV_per_atom": -4.067, "band_gap_eV": 6.65, "least_direct_gap_eV": 6.72, "magnetic_order": "none"}, "structure": {"cell": {"a": 6.312}, "sites": [["Ba", "4a", 0, 0, 0], ["F", "8c", 0.25, 0.25, 0.25]], "relaxed_in": "BEEF-vdW", "starting_structure": "a measured one from the Crystallography Open Database", "before_relaxation": {"space_group": "Fm-3m", "cell": {"a": 6.2}, "sites": [["Ba", "4a", 0, 0, 0], ["F", "8c", 0.25, 0.25, 0.25]]}}, "measured": ["Measured at an unlisted temperature: a = 6.200 Å (Wyckoff, Crystal Structures, volume 1, 1963; COD 9009004). The relaxed volume is 5.5% larger."], "notes_on_the_results": {"notes": ["Relaxed BaF₂: space group Fm-3m, 3 atoms in the primitive cell, 20.96 Å³ per atom, 4.63 g/cm³", "Neighbours: Ba has 8 F at 2.73 Å [BaF₈ cube]. F has 4 Ba at 2.73 Å.", "Formation energy: −4.067 eV per atom, from bcc Ba (space group Im-3m) and F₂ molecules.", "Magnetism: no moments survive from a start with parallel spins.", "Band gap (BEEF-vdW): 6.65 eV, indirect, from a point near k = (0.44, 0.44, 0) to Γ. The least direct gap is 6.72 eV, at Γ. Here k is in the reciprocal axes of the conventional cell."]}, "run_times": {"this_calculation": ["VASP, BEEF-vdW single point, 2 runs (3 atoms): 15 s (4×4×4 k-mesh, spin-polarised, light settings) and 19 s (7×7×7 k-mesh) on 16 vCPUs (Intel Xeon).", "The learned potential PET-OMat, finite-difference Hessian to precondition DFT's relaxation (3 atoms): 14 s on 4 vCPUs (AMD EPYC).", "VASP, BEEF-vdW relaxation (3 atoms, 4×4×4 k-mesh, 3 steps): 23 s on 16 vCPUs (AMD EPYC).", "VASP, BEEF-vdW single point with band energies (3 atoms, 5×5×5 k-mesh, bands at 57 k-points): 21 s on 16 vCPUs (Intel Xeon).", "Together these used 22 vCPU-minutes."]}}